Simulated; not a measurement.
{"material": "amorphous SiO₂/largely crystalline HfO₂ with an oxide layer of 50% Be and 50% Mg", "family": "dipole layers between amorphous silica and largely crystalline hafnia", "design": {"dopant": "Mg", "codopant": "Be", "share": 50}, "added_cations_1e14_per_cm2": {"Be": 3.63, "Mg": 3.63}, "method": "Learned potentials made this structure. NEP89 quenched the two films, and PET-MAD relaxed them, and then, with every mass set to 25 u, melted the middle of the stack at 5000 K, held it at 3200 K for 4.5 ps, cooled it to 1400 K in 9 ps and then to 100 K, and relaxed it. r²SCAN at 500 eV (PAW, Γ point, dipole correction) then relaxed it for up to 12 steps, towards 0.12 eV/Å. Atoms tagged 0 stayed where the potentials put them, and those tagged 2 moved as one body. The undoped stacks' and crystalline oxides' values were calculated beforehand in the DFT code, with the same PAW files. A threshold shift is the vacuum step of a blank, which is the same stack with a layer of HfO₂, less this stack's.", "check_against_measurements": "This method missed its check: for six elements, differences between mean shifts were 0.32 V off, where 0.25 was allowed and predicting no change gives 0.44. That supports a large change's direction, and not its size. The other quantities are unchecked. No measured shift was compared for Be.", "limits": "There is no silicon channel, gate metal or fixed charge, and the layer was put at the interface by hand. The potentials have no explicit long-range electrostatics. PET-MAD's energies favour large dipoles more than r²SCAN's do, so it probably exaggerates differences between layers. The slab's free faces can set its gap. The melt's height is fixed by an assumed volume for each oxide, which the added thickness mostly repeats.", "note": "This is one small glass. Its step scatters from glass to glass by 0.6 to 1.2 V, depending on the layer, so only the mean of many is a prediction. A state's shares are as the DFT code divides it among the atoms, and another division would give other shares.", "zero_of_the_shifts": "The blank only adds HfO₂ to HfO₂, which should shift nothing, yet its vacuum step lies 0.26 ± 0.05 V from that of the stack with no layer, for an unknown cause. So the zero of these shifts is unsure by about that much, and those from the blank were mostly more negative than the measured ones. This layer's mean shift is negative from the blank and positive from the stack with no layer, so the calculation doesn't show which way it moves a threshold.", "threshold_shift_of_all_cells_V": {"mean": -0.134, "standard_error": 0.073, "cells": 125, "mean_from_the_stack_with_no_layer": 0.137}, "r2SCAN": {"vacuum_step_hafnia_less_silica_eV": -1.08, "slab_gap_eV": 4.298, "highest_filled_state_shares": {"O": 0.95, "Si": 0.0, "Hf": 0.05, "Mg": 0.0, "Be": 0.0}, "lowest_empty_state_shares": {"O": 0.58, "Si": 0.11, "Hf": 0.17, "Mg": 0.13, "Be": 0.01}, "threshold_shift_V": 0.332, "largest_force_left_eV_per_angstrom": 0.096, "dopants": {"Be": {"effective_coordination_number": 3.44, "oxygen_bond_angstrom": 1.598, "share_of_its_oxygens_on_Si": 0.58, "share_of_its_oxygens_on_Hf": 0.58}, "Mg": {"effective_coordination_number": 3.74, "oxygen_bond_angstrom": 1.999, "share_of_its_oxygens_on_Si": 0.47, "share_of_its_oxygens_on_Hf": 0.67}}, "Si_O_Si_bridges": 38, "oxygens_on_one_Si": 20, "O_O_bonds": 0}, "structure_from_the_learned_potentials": {"cell_angstrom": [10.5, 10.5, 28.0], "elements": "O Si Si O Si Si O O O O O O O O Si Si O Si O O Si O Si O O O O O O O O O Si Si Si Si O Si O O O O O O O O O Si Si Si O O Si O Si Si Si O O Si O Si O O O O O O O O Si O O O O Hf O Hf Hf O O Hf O O Hf O O O O O O O O O Hf O O O O Hf Hf O Hf Hf Hf O O Hf O Hf O O Hf Hf Hf O Hf O Hf Hf O Hf O O O O O O O O O O O O Hf O O Hf O O Hf Hf O O Mg Be O O Be Be O O O O Mg Mg O Mg Be O", "tags": "0011110101001001111010101000011110000011100111111000010001011110000010012121122121112112222211121212122112222122222112121111111221211112222112121111111111111111", "positions_angstrom": [[3.792, 8.636, 7.805], [7.759, 6.128, 6.072], [9.839, 0.438, 10.858], [0.566, 10.454, 11.797], [0.094, 8.646, 9.126], [0.724, 8.778, 11.964], [2.529, 9.743, 5.876], [4.05, 5.128, 9.994], [0.84, 8.974, 7.679], [9.574, 7.354, 9.131], [9.82, 1.981, 8.207], [0.315, 0.647, 6.187], [1.021, 8.306, 10.41], [5.934, 2.507, 5.781], [5.158, 8.145, 8.546], [5.424, 4.438, 15.202], [6.733, 6.654, 17.609], [3.119, 1.193, 9.277], [8.043, 3.346, 12.281], [5.305, 6.587, 8.164], [0.111, 10.36, 15.713], [7.894, 6.068, 7.683], [4.232, 5.434, 11.602], [7.062, 10.428, 5.736], [7.345, 2.475, 9.893], [6.581, 5.103, 5.624], [7.075, 1.338, 7.934], [5.059, 8.904, 5.498], [7.426, 7.683, 5.663], [5.256, 8.573, 10.092], [1.856, 8.314, 12.929], [2.651, 2.333, 10.276], [8.981, 2.826, 9.464], [0.003, 4.905, 6.211], [1.467, 10.311, 6.96], [2.9, 5.617, 6.005], [6.392, 8.9, 7.803], [5.436, 4.038, 6.089], [5.738, 4.82, 11.879], [3.144, 4.576, 12.479], [9.858, 2.058, 10.636], [0.161, 3.307, 6.057], [8.515, 2.015, 5.885], [4.064, 6.947, 12.003], [6.782, 8.421, 13.839], [0.166, 8.753, 16.158], [5.913, 0.625, 10.562], [7.963, 7.303, 16.816], [6.124, 1.52, 9.183], [7.073, 1.446, 6.315], [10.377, 5.223, 7.81], [4.625, 1.343, 8.513], [3.629, 8.592, 6.169], [8.938, 4.48, 9.586], [6.535, 8.962, 6.164], [9.963, 1.967, 6.587], [4.356, 5.309, 8.429], [10.229, 0.482, 17.243], [9.2, 5.596, 5.49], [7.054, 4.465, 12.74], [3.357, 10.335, 10.166], [4.748, 9.919, 10.848], [9.779, 10.017, 9.515], [1.372, 5.433, 5.537], [4.016, 4.548, 5.418], [2.956, 5.472, 7.63], [5.168, 4.098, 7.704], [2.117, 0.875, 8.034], [9.362, 10.45, 14.718], [3.246, 7.139, 5.597], [9.157, 5.873, 8.662], [7.726, 5.88, 13.199], [4.459, 7.427, 22.582], [0.803, 3.62, 18.955], [0.961, 10.241, 22.537], [6.34, 9.761, 17.918], [4.59, 9.149, 18.888], [0.961, 3.621, 21.047], [4.461, 8.873, 21.06], [5.572, 6.037, 14.925], [6.213, 5.036, 20.566], [2.739, 4.667, 18.326], [7.921, 9.15, 19.042], [5.303, 8.962, 16.319], [4.46, 3.62, 21.05], [2.523, 5.989, 15.151], [7.922, 8.922, 16.705], [6.213, 10.286, 20.576], [0.96, 4.987, 22.522], [7.958, 10.241, 22.537], [7.963, 4.988, 22.522], [2.711, 5.035, 20.566], [8.02, 4.228, 18.743], [4.459, 1.04, 15.053], [2.748, 9.55, 18.286], [7.958, 2.183, 22.578], [8.132, 6.76, 15.316], [7.958, 7.428, 22.581], [6.774, 0.954, 17.082], [6.21, 6.283, 22.152], [5.221, 9.824, 14.344], [4.458, 2.181, 22.58], [0.961, 8.875, 21.063], [0.854, 6.639, 16.005], [7.187, 2.042, 15.441], [2.711, 2.506, 20.765], [9.711, 7.76, 20.771], [7.96, 8.874, 21.061], [9.709, 10.287, 20.581], [6.104, 4.857, 18.358], [6.21, 7.76, 20.769], [2.71, 10.287, 20.578], [9.71, 6.282, 22.152], [9.709, 1.04, 22.162], [2.71, 6.283, 22.152], [2.289, 3.265, 16.971], [9.904, 5.06, 18.404], [0.96, 2.183, 22.577], [9.679, 9.2, 18.125], [6.21, 1.036, 22.159], [9.738, 8.355, 12.544], [8.362, 9.541, 13.354], [1.348, 0.672, 15.123], [3.963, 3.847, 14.954], [9.347, 7.058, 17.709], [10.291, 4.803, 16.522], [2.591, 0.775, 17.45], [9.709, 2.508, 20.767], [4.464, 10.239, 22.534], [6.153, 3.809, 16.53], [4.461, 4.987, 22.523], [4.255, 5.763, 17.487], [0.95, 8.952, 18.965], [1.699, 3.24, 14.062], [4.109, 7.256, 16.027], [9.711, 5.035, 20.565], [6.208, 2.508, 20.766], [7.959, 3.622, 21.048], [2.711, 7.761, 20.77], [4.502, 3.757, 18.978], [2.806, 2.007, 15.499], [2.71, 1.038, 22.16], [6.909, 0.694, 13.836], [0.96, 7.427, 22.581], [10.382, 3.846, 14.811], [3.288, 7.833, 12.96], [6.415, 3.689, 14.122], [4.668, 9.899, 12.42], [6.849, 6.861, 14.236], [8.983, 6.189, 14.118], [1.311, 6.076, 18.017], [2.578, 8.147, 16.874], [8.929, 2.66, 15.334], [10.414, 5.872, 14.311], [1.04, 1.944, 17.918], [7.216, 1.65, 11.92], [3.965, 8.255, 14.299], [2.116, 3.006, 11.979], [2.764, 4.568, 14.115], [8.443, 0.17, 11.671]]}, "structure_after_r2SCAN": {"cell_angstrom": [10.5, 10.5, 28.0], "elements": "O Si Si O Si Si O O O O O O O O Si Si O Si O O Si O Si O O O O O O O O O Si Si Si Si O Si O O O O O O O O O Si Si Si O O Si O Si Si Si O O Si O Si O O O O O O O O Si O O O O Hf O Hf Hf O O Hf O O Hf O O O O O O O O O Hf O O O O Hf Hf O Hf Hf Hf O O Hf O Hf O O Hf Hf Hf O Hf O Hf Hf O Hf O O O O O O O O O O O O Hf O O Hf O O Hf Hf O O Mg Be O O Be Be O O O O Mg Mg O Mg Be O", "tags": "0011110101001001111010101000011110000011100111111000010001011110000010012121122121112112222211121212122112222122222112121111111221211112222112121111111111111111", "positions_angstrom": [[3.792, 8.636, 7.805], [7.759, 6.128, 6.072], [9.931, 0.41, 10.837], [0.707, 10.438, 11.719], [0.122, 8.618, 9.112], [0.915, 8.768, 11.875], [2.529, 9.743, 5.876], [4.11, 5.073, 9.995], [0.84, 8.974, 7.679], [9.583, 7.344, 9.147], [9.82, 1.981, 8.207], [0.315, 0.647, 6.187], [1.137, 8.277, 10.32], [5.934, 2.507, 5.781], [5.158, 8.145, 8.546], [5.622, 4.236, 15.165], [6.973, 6.426, 17.632], [3.133, 1.176, 9.275], [8.19, 3.189, 12.224], [5.305, 6.587, 8.164], [0.384, 10.091, 15.665], [7.894, 6.068, 7.683], [4.376, 5.314, 11.602], [7.062, 10.428, 5.736], [7.371, 2.436, 9.903], [6.581, 5.103, 5.624], [7.075, 1.338, 7.934], [5.059, 8.904, 5.498], [7.426, 7.683, 5.663], [5.26, 8.555, 10.09], [2.106, 8.346, 12.785], [2.68, 2.328, 10.258], [8.999, 2.81, 9.484], [0.003, 4.905, 6.211], [1.467, 10.311, 6.96], [2.9, 5.617, 6.005], [6.392, 8.9, 7.803], [5.436, 4.038, 6.089], [5.878, 4.661, 11.828], [3.309, 4.452, 12.499], [9.919, 2.024, 10.611], [0.161, 3.307, 6.057], [8.515, 2.015, 5.885], [4.271, 6.824, 12.028], [6.992, 8.229, 13.822], [0.416, 8.485, 16.112], [5.936, 0.598, 10.563], [8.195, 7.052, 16.806], [6.133, 1.51, 9.19], [7.073, 1.446, 6.315], [10.377, 5.223, 7.81], [4.625, 1.343, 8.513], [3.629, 8.592, 6.169], [8.934, 4.47, 9.578], [6.535, 8.962, 6.164], [9.963, 1.967, 6.587], [4.356, 5.309, 8.429], [10.505, 0.213, 17.196], [9.2, 5.596, 5.49], [7.196, 4.298, 12.69], [3.389, 10.344, 10.207], [4.78, 9.893, 10.868], [9.825, 9.988, 9.506], [1.372, 5.433, 5.537], [4.016, 4.548, 5.418], [2.956, 5.472, 7.63], [5.168, 4.098, 7.704], [2.117, 0.875, 8.034], [9.628, 10.213, 14.684], [3.246, 7.139, 5.597], [9.157, 5.873, 8.662], [7.897, 5.694, 13.164], [4.729, 7.138, 22.555], [1.063, 3.342, 18.933], [1.232, 9.952, 22.51], [6.603, 9.496, 17.915], [4.855, 8.861, 18.869], [1.231, 3.332, 21.02], [4.732, 8.584, 21.033], [5.765, 5.834, 14.891], [6.484, 4.747, 20.538], [3.003, 4.413, 18.306], [8.198, 8.869, 19.015], [5.544, 8.726, 16.299], [4.731, 3.331, 21.022], [2.72, 5.764, 15.134], [8.171, 8.668, 16.681], [6.483, 9.997, 20.548], [1.23, 4.697, 22.495], [8.229, 9.951, 22.51], [8.233, 4.698, 22.495], [2.982, 4.746, 20.539], [8.262, 3.95, 18.709], [4.749, 0.871, 15.082], [3.014, 9.312, 18.293], [8.229, 1.894, 22.551], [8.296, 6.492, 15.309], [8.229, 7.138, 22.554], [7.013, 0.7, 17.094], [6.48, 5.993, 22.125], [5.43, 9.617, 14.351], [4.729, 1.892, 22.553], [1.231, 8.585, 21.035], [1.056, 6.367, 16.012], [7.335, 1.829, 15.46], [2.982, 2.217, 20.738], [9.981, 7.471, 20.744], [8.231, 8.584, 21.034], [9.98, 9.997, 20.554], [6.356, 4.61, 18.34], [6.48, 7.47, 20.742], [2.98, 9.998, 20.551], [9.98, 5.992, 22.125], [9.979, 0.75, 22.134], [2.981, 5.993, 22.125], [2.551, 3.007, 16.956], [10.154, 4.777, 18.381], [1.231, 1.894, 22.55], [9.95, 8.945, 18.092], [6.48, 0.746, 22.132], [9.958, 8.286, 12.474], [8.554, 9.394, 13.322], [1.629, 0.401, 15.084], [4.162, 3.641, 14.938], [9.604, 6.783, 17.653], [10.541, 4.495, 16.51], [2.864, 0.517, 17.427], [9.98, 2.218, 20.74], [4.735, 9.95, 22.507], [6.366, 3.599, 16.485], [4.732, 4.697, 22.496], [4.492, 5.513, 17.45], [1.208, 8.703, 18.946], [1.894, 3.034, 14.057], [4.322, 7.05, 16.013], [9.982, 4.746, 20.538], [6.479, 2.218, 20.739], [8.23, 3.333, 21.021], [2.982, 7.472, 20.743], [4.764, 3.5, 18.949], [3.051, 1.786, 15.471], [2.981, 0.748, 22.133], [7.106, 0.485, 13.852], [1.231, 7.138, 22.554], [10.558, 3.592, 14.781], [3.482, 7.75, 12.93], [6.577, 3.489, 14.058], [4.79, 9.801, 12.442], [7.041, 6.669, 14.212], [9.146, 5.933, 14.119], [1.543, 5.802, 18.014], [2.809, 7.895, 16.905], [9.07, 2.437, 15.285], [10.58, 5.632, 14.313], [1.306, 1.676, 17.885], [7.293, 1.509, 11.942], [4.12, 8.095, 14.31], [2.237, 2.916, 12.0], [2.957, 4.38, 14.125], [8.57, 0.087, 11.681]]}, "run_times": ["melt and quench of 2 cells with the learned potential PET-MAD, 64 runs (160 atoms): 2,148 to 7,943 s each on 4 vCPUs (AMD EPYC, Intel Xeon).", "r²SCAN relaxation, 126 runs (160 atoms): 101 to 791 s each on 16 vCPUs (AMD EPYC, Intel Xeon).", "HSE06 single point, 4 runs (160 atoms): 426 to 880 s each on 16 vCPUs (AMD EPYC, Intel Xeon)."]}